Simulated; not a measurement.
{"formula": "La4FeO8", "space_group": "Cmmm", "property": "Bader charges", "method": {"name": "r²SCAN+U (U = 2.5 eV on Fe), with Bader's analysis of the density", "program": "our DFT code", "known_error": "In our tests on over 100 crystals, our DFT code's and VASP's mean charges of an element differed by 0.01 e in the median, and by about 0.3 e at most, in perchlorates, where our DFT code's match a calculation with all the electrons."}, "notes": ["Sites are numbered by element in the order of the structure's list, and are given only where an element's atoms differ by 0.05 e or more.", "A Bader charge is not an oxidation state: in a salt it's usually smaller, and in an alloy it also counts how the atoms share the space.", "Our own script averages the atoms' charges, and gives any maximum of the density on a bond between two like atoms of a non-metal or metalloid to those atoms.", "The remaining notes are on the crystal's structure and ground state.", "In our tests on oxides, the gap in r²SCAN with a U missed measured ones by 0.5 eV on average, and was about as often too wide as too narrow.", "r²SCAN+U can choose the wrong magnetic order, or give one to a crystal that really has none."], "structure": {"cell": {"a": 5.289, "b": 12.988, "c": 5.312}, "sites": [["La", "4i", 0, 0.3638, 0], ["La", "4j", 0, 0.1373, 0.5], ["Fe", "2a", 0, 0, 0], ["O", "4i", 0, 0.1744, 0], ["O", "4j", 0, 0.3135, 0.5], ["O", "8o", 0.2431, 0, 0.2383]], "relaxed_in": "r²SCAN+U (U = 2.5 eV on Fe)", "starting_structure": "a calculated one from the Alexandria database"}, "values": {"mean_charges_e": {"La": 2.12, "Fe": 1.83, "O": -1.29}, "charges_of_unlike_sites_e": {"O1": -1.39, "O2": -1.38, "O3": -1.2}, "mean_basin_volumes_Å3": {"La": 17.7, "Fe": 6.7, "O": 13.1}}, "ground_state": {"method": "r²SCAN+U", "program": "our DFT code", "energy_above_hull_meV_per_atom": 82, "magnetic_order": "antiferromagnetic"}, "run_times": {"this_property": ["Our DFT code, r²SCAN+U single point with Bader charges (26 atoms, 150 k-points, spin-polarised): 44 s on 16 vCPUs (AMD EPYC)."]}}